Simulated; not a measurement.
{"formula": "Na3Li(SO4)2·6H2O", "space_group": "R3c", "property": "the elastic constants, and the bulk, shear and Young's moduli", "method": {"name": "small strains, starting from the crystal as relaxed in PBEsol", "program": "our DFT code", "run_in": "PBEsol", "as_run": ["Our DFT code strained the relaxed crystal, in PBEsol."], "in_general": "The cell is strained slightly along each independent direction, its atoms are relaxed, and the elastic constants are read from the stresses, in the ground state's own method and magnetic order. The moduli are Hill's means for a dense polycrystal at 0 K. They say how a perfect crystal gives at first, and nothing of when it yields or breaks. Our DFT code, VASP or ABINIT gives the forces and stresses, and our own scripts fit the constants to them. Outside our DFT code they also relax the atoms, and they correct VASP's stress for its cutoff."}, "notes": ["Our DFT code strained the relaxed crystal, in PBEsol."], "structure": {"cell": {"a": 8.393, "c": 30.145}, "sites": [["Na", "18b", 0.0262, 0.2626, 0], ["Li", "6a", 0, 0, 0.2598], ["H", "18b", -0.0019, 0.3171, 0.8749], ["H", "18b", 0.0359, 0.4347, 0.4576], ["H", "18b", 0.1046, 0.3371, 0.424], ["H", "18b", 0.1497, 0.4572, 0.2397], ["S", "6a", 0, 0, 0.1475], ["S", "6a", 0, 0, 0.3993], ["O", "6a", 0, 0, 0.1959], ["O", "6a", 0, 0, 0.4485], ["O", "18b", 0.0687, 0.1912, 0.3822], ["O", "18b", 0.118, 0.429, 0.2078], ["O", "18b", 0.1462, 0.4275, 0.4489], ["O", "18b", 0.1902, 0.4827, 0.2965]], "relaxed_in": "PBEsol", "starting_structure": "a calculated one from the Open Quantum Materials Database"}, "values": {"bulk_modulus_in_GPa": 32, "shear_modulus_in_GPa": 16, "Young's_modulus_in_GPa": 41}, "notes_on_the_results": {"notes": ["Elastic constants in GPa (atoms relaxed under strains of about 1%, x along a and y in the plane of a and b): C₁₁ = 55.9, C₁₂ = 22.6, C₁₃ = 19.5, C₃₃ = 54.2, C₄₄ = 14.1, C₁₄ = −2.0.", "A polycrystal, by Hill's mean: bulk modulus 32.1 GPa, shear modulus 15.7 GPa, Young's modulus 40.6 GPa, Poisson's ratio 0.29."]}, "run_times": {"this_calculation": ["Our DFT code, PBEsol relaxation in a fixed cell for the elastic constants, 5 runs (64 atoms, 36 k-points): from 10 s (2 steps) to 84 s (6 steps) on 16 vCPUs, summing to 4.2 min."]}}